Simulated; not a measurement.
{"material": "Nb₃Pt on 4H-SiC(000-1)", "family": "contacts to silicon carbide", "design": {"semiconductor": "4H-SiC", "face": "(000-1)", "contact": "Nb3Pt"}, "name": "Nb₃Pt on 4H-SiC(000-1)", "semiconductor": "4H-SiC", "semiconductor_face": "(000-1)", "contact": "Nb3Pt", "contact_structure": "relaxed from COD 1538015", "contact_space_group": "Pm-3n", "spin": "none, so any magnetic order is left out", "terminating_element": null, "segregated_element": null, "method": "Periodic cells of alternating semiconductor and contact, each with two interfaces and its own orientation of the contact, which takes the strain. The learned potential PET-MAD chose each cell's endings and arrangement. Our DFT code then relaxed all but the semiconductor's middle in r²SCAN (PAW, 480 eV). A barrier joins r²SCAN's Fermi level to the bulk's HSE06 band edges through the electrostatic potential in that middle, with spin–orbit coupling in the valence edge. It is the named face's, and the interface energy is the mean of that face's and the opposite one's. The interface energy is against the bulk semiconductor and the strained contact, whose strain energy is the learned potential's, at the chemical potentials given, which are in the middle of any range that is left free, and against the pure element for any added atoms. That with no reservoir has each cell at the potentials that favour it least, of those that the two crystals allow. A relaxation has settled once its forces are under 0.12 eV/Å and the next step promises under 0.03 eV, or once they are under 0.35 eV/Å and two steps have gained under 0.03 eV.", "check_against_measurements": {"summary": "This method failed its comparison with measurements on such contacts. Against 8 published barriers of cleanly laid or reacted contacts on bare 6H-SiC, it was 0.39 eV off (root mean square), and 0.18 eV too high on average. Seven more, on oxygen-covered 3C-SiC, were 0.71 eV too low. Over all 15, the difference between two contacts was 0.51 eV off, which is worse than the 0.41 eV of predicting none, and had the right sign in only 12 of 23 pairs that differ by 0.2 eV or more. Most compounds, and interface energies, are unchecked. The calculated gaps are 0.11 to 0.14 eV under the measured ones in Hara's thesis (Kyoto University). So these values are this method's, and aren't known to be a real contact's.", "properties": {}}, "notes": ["with one cell, the barrier is that of the arrangement found, and another search could give a different one", "on this polar face the barrier is rough, as the potential's slope in the semiconductor's middle is followed in a straight line to the face", "every interface is clean and at 0 K; the search lets the outer 3 to 4 Å of each crystal mix, which for a reactive metal can take up most or all of the contact, as that may be only 11 Å thick", "the search is short and can miss the lowest arrangement, and the barriers have no image lowering or band bending", "the k-mesh is shifted to leave out the zone's centre, so states at a band's very edge aren't sampled; a negative barrier means that the Fermi level lies in the band, and its size is rough", "VASP supplied the band edges' small steps from the k-mesh to the true extrema, and the spin–orbit shift", "the search could add or remove outer atoms, so the element that meets the contact needn't be the one that usually ends this face"], "electron_barrier_eV": 1.1, "hole_barrier_eV": 2.03, "hse06_band_gap_eV": 3.14, "interface_energy_J_per_m2": 1.58, "interface_energy_with_no_reservoir_J_per_m2": 2.0, "values_are": "means over the cells", "cells_without_a_result": 0, "barrier_standard_error_eV": 0.27, "barrier_standard_error_is": "from the 0.27 eV by which such a contact's cells usually scatter", "chemical_potentials_against_the_elements_eV": {"Si": -0.36, "C": -0.36, "Nb": -0.3, "Pt": -0.91}, "cells": [{"contact_face": "(210)", "contact_strains_percent": [6.4, 3.0], "area_angstrom2": 65.5, "formula": "C64Nb37Pt13Si72", "electron_barrier_eV": 1.1, "hole_barrier_eV": 2.03, "interface_energy_J_per_m2": 1.58, "rough_electron_barrier_at_the_opposite_face_eV": 0.98, "k_mesh": [6, 2, 1], "largest_force_eV_per_angstrom": 0.115, "relaxation_settled": true, "thickest_mixed_layer_angstrom": 0.0, "contact_atoms": 50, "contact_atoms_over_3.6_angstrom_from_the_semiconductors": 33, "structure_from_the_learned_potential": {"lattice_angstrom": [[4.614, 2.664, 0.0], [-6.152, 10.655, 0.0], [-3.801, 3.264, 35.646]], "species": ["Nb", "Nb", "Nb", "Nb", "Pt", "Nb", "Pt", "Nb", "Pt", "Nb", "Nb", "Nb", "Nb", "Nb", "Nb", "Si", "Si", "Si", "Si", "Si", "Si", "Si", "Si", "C", "C", "C", "C", "C", "C", "C", "C", "Si", "Si", "Si", "Si", "Si", "Si", "Si", "Si", "C", "C", "C", "C", "C", "C", "C", "C", "Si", "Si", "Si", "Si", "Si", "Si", "Si", "Si", "C", "C", "C", "C", "C", "C", "C", "C", "Si", "Si", "Si", "Si", "Si", "Si", "Si", "Si", "C", "C", "C", "C", "C", "C", "C", "C", "Si", "Si", "Si", "Si", "Si", "Si", "Si", "Si", "C", "C", "C", "C", "C", "C", "C", "C", "Si", "Si", "Si", "Si", "Si", "Si", "Si", "Si", "C", "C", "C", "C", "C", "C", "C", "C", "Si", "Si", "Si", "Si", "Si", "Si", "Si", "Si", "C", "C", "C", "C", "C", "C", "C", "C", "Si", "Si", "Si", "Si", "Si", "Si", "Si", "Si", "C", "C", "C", "C", "C", "C", "C", "C", "Si", "Si", "Si", "Si", "Si", "Si", "Si", "Si", "Pt", "Pt", "Nb", "Nb", "Nb", "Nb", "Nb", "Pt", "Nb", "Pt", "Nb", "Nb", "Pt", "Nb", "Nb", "Nb", "Nb", "Pt", "Nb", "Nb", "Nb", "Pt", "Nb", "Nb", "Nb", "Pt", "Nb", "Nb", "Nb", "Pt", "Nb", "Nb", "Nb", "Pt", "Nb"], "cartesian_positions_angstrom": [[2.19, 3.548, -14.881], [-0.181, 2.318, -14.829], [-3.482, 10.901, -14.798], [-0.444, 5.521, -14.8], [-1.779, 8.233, -14.776], [-3.424, 5.778, -14.511], [-6.084, 10.342, -14.205], [1.935, 6.264, -12.884], [0.293, 3.96, -12.698], [-3.236, 8.827, -12.562], [-1.475, 6.266, -12.436], [-0.135, 8.894, -12.382], [1.588, 1.064, -12.36], [3.171, 3.64, -12.272], [-1.614, 11.491, -12.254], [1.544, 7.941, -10.448], [0.065, 5.284, -10.443], [-1.577, 7.977, -10.382], [-1.504, 2.749, -10.389], [1.508, 2.725, -10.352], [-0.006, 10.63, -10.34], [-3.115, 10.63, -10.344], [0.007, 0.026, -10.328], [-1.528, 6.186, -9.826], [-0.006, 8.845, -9.794], [1.542, 6.214, -9.756], [3.075, 3.599, -9.763], [-1.554, 11.536, -9.762], [-3.098, 8.861, -9.753], [1.542, 0.918, -9.748], [0.003, 3.579, -9.68], [-1.532, 6.199, -7.91], [0.002, 8.863, -7.889], [1.54, 6.217, -7.867], [3.075, 3.576, -7.869], [-1.543, 11.546, -7.865], [-3.08, 8.874, -7.857], [1.539, 0.907, -7.854], [0.001, 3.566, -7.822], [-3.073, 7.092, -7.281], [-0.008, 7.097, -7.271], [-1.535, 9.764, -7.271], [-4.616, 9.773, -7.263], [3.079, 1.79, -7.257], [-1.546, 4.448, -7.247], [0.001, 1.781, -7.241], [1.544, 4.45, -7.237], [-3.074, 12.436, -5.348], [0.0, 1.778, -5.342], [-1.536, 9.766, -5.356], [-4.613, 9.769, -5.351], [-0.003, 7.102, -5.358], [-3.074, 7.098, -5.361], [1.541, 4.445, -5.342], [-1.542, 4.446, -5.347], [-1.536, 11.542, -4.73], [1.541, 0.888, -4.725], [-0.0, 8.879, -4.732], [-3.075, 8.876, -4.735], [1.535, 6.22, -4.723], [-1.539, 6.219, -4.725], [3.077, 3.553, -4.719], [-0.001, 3.555, -4.724], [-1.538, 11.543, -2.832], [1.538, 0.888, -2.832], [0.0, 8.879, -2.832], [-3.076, 8.879, -2.832], [1.538, 6.215, -2.832], [-1.538, 6.215, -2.832], [3.076, 3.552, -2.832], [0.0, 3.552, -2.832], [0.0, 10.655, -2.209], [-3.076, 10.655, -2.209], [-3.076, 5.327, -2.209], [-1.538, 7.991, -2.209], [-1.538, 2.664, -2.209], [0.0, 5.327, -2.209], [0.0, 0.0, -2.209], [1.538, 2.664, -2.209], [0.0, 10.655, -0.315], [-3.076, 10.655, -0.315], [-3.076, 5.327, -0.315], [-1.538, 7.991, -0.315], [-1.538, 2.664, -0.315], [0.0, 5.327, -0.315], [0.0, 0.0, -0.315], [1.538, 2.664, -0.315], [-1.538, 11.543, 0.315], [1.538, 0.888, 0.315], [0.0, 8.879, 0.315], [-3.076, 8.879, 0.315], [1.538, 6.215, 0.315], [-1.538, 6.215, 0.315], [3.076, 3.552, 0.315], [0.0, 3.552, 0.315], [-1.538, 11.543, 2.203], [1.538, 0.888, 2.203], [0.0, 8.879, 2.203], [-3.076, 8.879, 2.203], [1.538, 6.215, 2.203], [-1.538, 6.215, 2.203], [3.076, 3.552, 2.203], [0.0, 3.552, 2.203], [-3.076, 12.431, 2.826], [0.0, 1.776, 2.826], [-1.538, 9.767, 2.826], [-4.614, 9.767, 2.826], [0.0, 7.103, 2.826], [-3.076, 7.103, 2.826], [1.538, 4.44, 2.826], [-1.538, 4.44, 2.826], [-3.066, 12.436, 4.718], [0.011, 1.788, 4.712], [-1.538, 9.766, 4.721], [-4.617, 9.769, 4.713], [-0.002, 7.093, 4.73], [-3.088, 7.088, 4.701], [1.542, 4.448, 4.726], [-1.544, 4.432, 4.723], [-1.534, 11.547, 5.38], [1.547, 0.896, 5.345], [-0.006, 8.867, 5.369], [-3.082, 8.86, 5.312], [1.538, 6.214, 5.405], [-1.558, 6.206, 5.337], [3.092, 3.563, 5.342], [0.004, 3.562, 5.362], [-3.094, 8.828, 7.167], [-1.584, 6.206, 7.206], [3.121, 3.583, 7.214], [-4.592, 11.55, 7.223], [-0.027, 8.848, 7.263], [0.006, 3.581, 7.25], [-1.539, 11.539, 7.286], [1.533, 6.213, 7.328], [1.581, 2.7, 7.821], [-3.088, 10.587, 7.791], [-1.575, 7.96, 7.839], [-0.004, 10.62, 7.868], [0.035, 0.036, 7.88], [-0.057, 5.356, 7.873], [-1.492, 2.671, 7.908], [1.507, 7.992, 7.941], [-3.169, 10.106, 9.586], [1.754, 2.868, 9.658], [-0.483, 5.602, 9.711], [-1.549, 7.9, 9.754], [-4.531, 8.052, 9.764], [0.035, 0.335, 9.786], [-1.241, 2.476, 9.821], [-2.955, 5.364, 9.871], [-2.898, 12.046, 10.779], [1.279, 4.851, 10.986], [-1.525, 9.759, 11.519], [-4.758, 9.811, 11.715], [-1.508, 4.216, 11.728], [0.897, 2.207, 11.964], [-0.083, 7.262, 11.947], [-3.12, 7.13, 11.625], [3.273, 3.59, 12.286], [-2.783, 11.51, 13.357], [0.926, 5.228, 13.605], [-2.253, 5.486, 13.954], [-0.747, 2.846, 14.219], [-5.369, 10.761, 14.224], [-2.579, 8.696, 14.036], [-0.268, 10.029, 14.035], [2.107, 3.12, 14.824], [-0.273, 7.355, 15.085], [-2.754, 11.611, 15.926], [0.151, 1.234, 16.423], [2.071, 5.964, 16.312], [-4.438, 9.192, 16.339], [-0.247, 4.632, 16.34], [-2.912, 6.578, 16.23], [-1.526, 9.476, 16.915], [2.172, 3.128, 17.578], [-0.334, 7.412, 17.905], [-3.58, 7.656, 18.586], [-1.608, 12.319, 18.624], [-2.057, 4.987, 18.574], [-3.937, 11.002, 18.573], [-0.462, 2.348, 18.676], [0.869, 5.237, 18.947], [-1.598, 9.459, 19.692], [2.129, 3.213, 20.412]]}, "structure_relaxed_in_r2scan": {"lattice_angstrom": [[4.614, 2.664, 0.0], [-6.152, 10.655, 0.0], [-3.909, 3.304, 35.659]], "species": ["Nb", "Nb", "Nb", "Nb", "Pt", "Nb", "Pt", "Nb", "Pt", "Nb", "Nb", "Nb", "Nb", "Nb", "Nb", "Si", "Si", "Si", "Si", "Si", "Si", "Si", "Si", "C", "C", "C", "C", "C", "C", "C", "C", "Si", "Si", "Si", "Si", "Si", "Si", "Si", "Si", "C", "C", "C", "C", "C", "C", "C", "C", "Si", "Si", "Si", "Si", "Si", "Si", "Si", "Si", "C", "C", "C", "C", "C", "C", "C", "C", "Si", "Si", "Si", "Si", "Si", "Si", "Si", "Si", "C", "C", "C", "C", "C", "C", "C", "C", "Si", "Si", "Si", "Si", "Si", "Si", "Si", "Si", "C", "C", "C", "C", "C", "C", "C", "C", "Si", "Si", "Si", "Si", "Si", "Si", "Si", "Si", "C", "C", "C", "C", "C", "C", "C", "C", "Si", "Si", "Si", "Si", "Si", "Si", "Si", "Si", "C", "C", "C", "C", "C", "C", "C", "C", "Si", "Si", "Si", "Si", "Si", "Si", "Si", "Si", "C", "C", "C", "C", "C", "C", "C", "C", "Si", "Si", "Si", "Si", "Si", "Si", "Si", "Si", "Pt", "Pt", "Nb", "Nb", "Nb", "Nb", "Nb", "Pt", "Nb", "Pt", "Nb", "Nb", "Pt", "Nb", "Nb", "Nb", "Nb", "Pt", "Nb", "Nb", "Nb", "Pt", "Nb", "Nb", "Nb", "Pt", "Nb", "Nb", "Nb", "Pt", "Nb", "Nb", "Nb", "Pt", "Nb"], "cartesian_positions_angstrom": [[2.234, 3.531, -14.854], [-0.11, 2.266, -14.843], [-3.365, 10.937, -14.782], [-0.377, 5.488, -14.853], [-1.737, 8.222, -14.801], [-3.401, 5.766, -14.542], [-5.917, 10.333, -14.186], [2.052, 6.266, -12.97], [0.352, 4.015, -12.678], [-3.31, 8.796, -12.619], [-1.445, 6.255, -12.454], [-0.183, 8.865, -12.394], [1.611, 1.074, -12.328], [3.22, 3.652, -12.255], [-1.652, 11.495, -12.229], [1.542, 7.915, -10.481], [0.083, 5.271, -10.448], [-1.6, 7.974, -10.411], [-1.505, 2.78, -10.39], [1.483, 2.76, -10.373], [-0.012, 10.62, -10.367], [-3.139, 10.606, -10.36], [-0.003, 0.028, -10.338], [-1.532, 6.18, -9.836], [-0.014, 8.834, -9.807], [1.536, 6.211, -9.721], [3.064, 3.611, -9.768], [-1.564, 11.523, -9.775], [-3.113, 8.851, -9.735], [1.532, 0.925, -9.754], [-0.004, 3.581, -9.64], [-1.534, 6.197, -7.918], [-0.004, 8.856, -7.904], [1.535, 6.217, -7.855], [3.069, 3.578, -7.873], [-1.552, 11.541, -7.879], [-3.09, 8.867, -7.856], [1.533, 0.91, -7.863], [-0.003, 3.566, -7.807], [-3.08, 7.085, -7.277], [-0.015, 7.097, -7.259], [-1.541, 9.76, -7.272], [-4.625, 9.773, -7.263], [3.074, 1.79, -7.258], [-1.55, 4.45, -7.228], [-0.002, 1.777, -7.229], [1.543, 4.449, -7.217], [-3.077, 12.436, -5.354], [-0.002, 1.775, -5.341], [-1.538, 9.764, -5.362], [-4.619, 9.769, -5.357], [-0.009, 7.101, -5.358], [-3.078, 7.094, -5.366], [1.542, 4.445, -5.336], [-1.545, 4.447, -5.343], [-1.54, 11.541, -4.729], [1.54, 0.888, -4.722], [-0.003, 8.878, -4.729], [-3.078, 8.876, -4.735], [1.532, 6.22, -4.716], [-1.542, 6.219, -4.719], [3.076, 3.551, -4.713], [-0.002, 3.554, -4.717], [-1.538, 11.543, -2.832], [1.538, 0.888, -2.832], [0.0, 8.879, -2.832], [-3.076, 8.879, -2.832], [1.538, 6.215, -2.832], [-1.538, 6.215, -2.832], [3.076, 3.552, -2.832], [0.0, 3.552, -2.832], [0.0, 10.655, -2.209], [-3.076, 10.655, -2.209], [-3.076, 5.327, -2.209], [-1.538, 7.991, -2.209], [-1.538, 2.664, -2.209], [0.0, 5.327, -2.209], [0.0, 0.0, -2.209], [1.538, 2.664, -2.209], [0.0, 10.655, -0.315], [-3.076, 10.655, -0.315], [-3.076, 5.327, -0.315], [-1.538, 7.991, -0.315], [-1.538, 2.664, -0.315], [0.0, 5.327, -0.315], [0.0, 0.0, -0.315], [1.538, 2.664, -0.315], [-1.538, 11.543, 0.315], [1.538, 0.888, 0.315], [0.0, 8.879, 0.315], [-3.076, 8.879, 0.315], [1.538, 6.215, 0.315], [-1.538, 6.215, 0.315], [3.076, 3.552, 0.315], [0.0, 3.552, 0.315], [-1.538, 11.543, 2.203], [1.538, 0.888, 2.203], [0.0, 8.879, 2.203], [-3.076, 8.879, 2.203], [1.538, 6.215, 2.203], [-1.538, 6.215, 2.203], [3.076, 3.552, 2.203], [0.0, 3.552, 2.203], [-3.076, 12.431, 2.826], [0.0, 1.776, 2.826], [-1.538, 9.767, 2.826], [-4.614, 9.767, 2.826], [0.0, 7.103, 2.826], [-3.076, 7.103, 2.826], [1.538, 4.44, 2.826], [-1.538, 4.44, 2.826], [-3.064, 12.437, 4.723], [0.015, 1.789, 4.718], [-1.534, 9.767, 4.725], [-4.614, 9.771, 4.718], [0.002, 7.097, 4.732], [-3.084, 7.09, 4.702], [1.545, 4.449, 4.73], [-1.538, 4.434, 4.725], [-1.531, 11.547, 5.377], [1.55, 0.897, 5.346], [-0.0, 8.872, 5.365], [-3.078, 8.86, 5.307], [1.544, 6.218, 5.394], [-1.553, 6.209, 5.33], [3.095, 3.564, 5.336], [0.009, 3.563, 5.363], [-3.082, 8.839, 7.164], [-1.567, 6.213, 7.202], [3.124, 3.583, 7.213], [-4.59, 11.552, 7.234], [-0.016, 8.859, 7.265], [0.017, 3.582, 7.262], [-1.533, 11.548, 7.289], [1.546, 6.221, 7.318], [1.589, 2.7, 7.831], [-3.082, 10.589, 7.794], [-1.565, 7.968, 7.831], [0.008, 10.635, 7.872], [0.036, 0.04, 7.882], [-0.041, 5.364, 7.864], [-1.488, 2.674, 7.898], [1.521, 8.002, 7.932], [-3.162, 10.111, 9.592], [1.836, 2.876, 9.672], [-0.459, 5.618, 9.698], [-1.543, 7.873, 9.742], [-4.562, 8.041, 9.773], [-0.01, 0.312, 9.798], [-1.315, 2.431, 9.811], [-2.918, 5.391, 9.858], [-2.875, 11.993, 10.814], [1.225, 4.804, 11.025], [-1.499, 9.713, 11.509], [-4.754, 9.76, 11.734], [-1.537, 4.184, 11.722], [0.837, 2.129, 11.892], [-0.042, 7.221, 11.935], [-3.081, 7.117, 11.6], [3.211, 3.556, 12.353], [-2.848, 11.469, 13.384], [0.885, 5.213, 13.658], [-2.274, 5.473, 13.966], [-0.759, 2.861, 14.212], [-5.392, 10.726, 14.204], [-2.603, 8.707, 14.046], [-0.299, 10.026, 14.001], [2.073, 3.081, 14.781], [-0.3, 7.367, 15.136], [-2.824, 11.599, 15.949], [0.102, 1.256, 16.413], [2.079, 5.946, 16.334], [-4.5, 9.186, 16.36], [-0.253, 4.608, 16.375], [-2.957, 6.557, 16.248], [-1.581, 9.479, 16.899], [2.124, 3.166, 17.564], [-0.371, 7.434, 17.942], [-3.597, 7.634, 18.581], [-1.642, 12.337, 18.621], [-2.091, 5.026, 18.554], [-3.981, 11.021, 18.571], [-0.495, 2.341, 18.695], [0.821, 5.3, 18.97], [-1.653, 9.491, 19.703], [2.086, 3.264, 20.406]]}}], "notes_on_the_results": {"notes": ["the search could add or remove atoms at the chemical potentials given, as if from a reservoir, and the interface energy includes what that gained; had the two crystals been their only source, with pure elements left over, the same cells would give 2.00 J/m², or less if those elements reacted in turn"]}, "run_times": ["structure search with the learned potential PET-MAD (186 atoms): 1,191 s on 16 vCPUs (AMD EPYC).", "r²SCAN relaxation in our DFT code (186 atoms): 325 s on 16 vCPUs (AMD EPYC).", "r²SCAN single point in our DFT code (186 atoms): 489 s on 16 vCPUs (AMD EPYC)."]}